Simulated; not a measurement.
{"formula": "Sc2MgIn3", "space_group": "Cmmm", "property": "orbital make-up of the electronic states", "method": {"name": "r²SCAN, with Löwdin's projections of the states", "program": "our DFT code", "known_error": "In our tests on 61 crystals, our DFT code and VASP agreed within 0.05 eV on a centre and 1 point on a share nine times in ten, but another choice of orbitals often changes a share by 10 to 60% of itself, and typically moves a centre by 0.1 eV, or by 0.3 for an early metal's d and 0.7 for a metal's p."}, "notes": ["Our DFT code projects the states on free atoms' orbitals, made orthogonal by Löwdin's method, and our own script averages over energy, so counts and shares are approximate.", "A shell's centre is the mean energy of the middle 80% of its filled states, over all its element's atoms, and its marks are the means around their 10% and 90% points. Its count includes its share of the bonds, so a formally empty shell has one too.", "Energies are from the Fermi level, and states are counted down to −17 eV. A shell may have gaps between its marks, so its centre is a mean and needn't be a level. Weight in a distant band can pull a mark far out, and the centre too.", "Densities of states are of both spins, and are converged to about 5%, except beside narrow peaks and in dips. Those at the Fermi level are averaged over about 0.1 eV, so beside a steep edge they take in its tail.", "The rest of the states lies in shells that aren't named, such as most elements' outer s, or in no orbital, as between the atoms. Most metals' empty p shells aren't projected on, so their neighbours' counts and shares take in part of that weight.", "The d shell of Sc is wide enough to take in part of the neighbours' states, so its weight in the filled states and at the Fermi level can be too high.", "These states are calculated without spin–orbit coupling, which would split In 5p."], "values": {"filled_shells": {"Sc 3d": {"electrons_per_atom": 2.0, "centre_eV": -1.24, "lower_mark_eV": -4.4, "upper_mark_eV": -0.2}, "In 5s": {"electrons_per_atom": 1.2, "centre_eV": -5.58, "lower_mark_eV": -8.0, "upper_mark_eV": -1.9}, "In 5p": {"electrons_per_atom": 2.5, "centre_eV": -2.57, "lower_mark_eV": -6.3, "upper_mark_eV": -0.5}}, "states_at_the_fermi_level_per_eV_per_atom": 0.61, "mean_states_per_eV_per_atom_in_ranges_from_the_fermi_level": {"−1.5 to 0 eV": 0.65, "−0.3 to 0 eV": 0.71, "0 to 0.3 eV": 0.47, "0 to 1.5 eV": 0.49}, "shares_at_the_fermi_level_percent": {"Sc 3d": 61, "In 5p": 30, "In 5s": 2, "the rest": 7}, "states_at_the_fermi_level_per_eV_per_atom_of_its_element": {"Sc 3d": 1.12, "In 5s": 0.026, "In 5p": 0.37}}, "structure": {"cell": {"a": 4.312, "b": 13.918, "c": 4.442}, "sites": [["Sc", "4i", 0, 0.34, 0], ["Mg", "2c", 0.5, 0, 0.5], ["In", "2a", 0, 0, 0], ["In", "4j", 0, 0.1696, 0.5]], "relaxed_in": "r²SCAN", "starting_structure": "a calculated one from the Alexandria database"}, "ground_state": {"method": "r²SCAN", "program": "our DFT code", "energy_above_hull_meV_per_atom": 39, "magnetic_order": "none"}, "notes_on_the_results": {"notes": ["Within 1.5 eV of the Fermi level the density of states, per eV and atom and averaged over about 0.1 eV, is highest (0.78) at −0.90 eV. Within 1.5 eV of the Fermi level it is lowest (0.42) at +0.20 eV."]}, "run_times": {"this_property": ["Our DFT code, r²SCAN single point with density of states (6 atoms, 648 k-points, 3,840-point k-mesh for the density of states): 22 s on 16 vCPUs (AMD EPYC)."]}}